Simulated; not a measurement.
{"formula": "Ti2V4Ga3C3", "space_group": "C2/c", "property": "orbital make-up of the electronic states", "method": {"name": "r²SCAN, with Löwdin's projections of the states", "program": "our DFT code", "known_error": "In our tests on 61 crystals, our DFT code and VASP agreed within 0.05 eV on a centre and 1 point on a share nine times in ten, but another choice of orbitals often changes a share by 10 to 60% of itself, and typically moves a centre by 0.1 eV, or by 0.3 for an early metal's d and 0.7 for a metal's p."}, "notes": ["Our DFT code projects the states on free atoms' orbitals, made orthogonal by Löwdin's method, and our own script averages over energy, so counts and shares are approximate.", "A shell's centre is the mean energy of the middle 80% of its filled states, over all its element's atoms, and its marks are the means around their 10% and 90% points. Its count includes its share of the bonds, so a formally empty shell has one too.", "Energies are from the Fermi level, and states are counted down to −17 eV. A shell may have gaps between its marks, so its centre is a mean and needn't be a level. Weight in a distant band can pull a mark far out, and the centre too.", "Densities of states are of both spins, and are converged to about 5%, except beside narrow peaks and in dips. Those at the Fermi level are averaged over about 0.1 eV, so beside a steep edge they take in its tail.", "The rest of the states lies in shells that aren't named, such as most elements' outer s, or in no orbital, as between the atoms. Most metals' empty p shells aren't projected on, so their neighbours' counts and shares take in part of that weight."], "values": {"filled_shells": {"Ti 3d": {"electrons_per_atom": 2.9, "centre_eV": -2.63, "lower_mark_eV": -7.0, "upper_mark_eV": -0.5}, "V 3d": {"electrons_per_atom": 3.9, "centre_eV": -2.63, "lower_mark_eV": -6.4, "upper_mark_eV": -0.5}, "Ga 4s": {"electrons_per_atom": 1.2, "centre_eV": -6.53, "lower_mark_eV": -9.6, "upper_mark_eV": -2.9}, "Ga 4p": {"electrons_per_atom": 2.3, "centre_eV": -3.34, "lower_mark_eV": null, "upper_mark_eV": -1.3}, "C 2p": {"electrons_per_atom": 3.3, "centre_eV": -4.36, "lower_mark_eV": -5.8, "upper_mark_eV": -3.0}}, "states_at_the_fermi_level_per_eV_per_atom": 0.43, "mean_states_per_eV_per_atom_in_ranges_from_the_fermi_level": {"−1.5 to 0 eV": 0.43, "−0.3 to 0 eV": 0.38, "0 to 0.3 eV": 0.57, "0 to 1.5 eV": 0.68}, "shares_at_the_fermi_level_percent": {"V 3d": 67, "Ti 3d": 20, "Ga 4p": 7, "C 2p": 2, "the rest": 2}, "states_at_the_fermi_level_per_eV_per_atom_of_its_element": {"Ti 3d": 0.52, "V 3d": 0.87, "Ga 4s": 0.007, "Ga 4p": 0.13, "C 2p": 0.042}}, "structure": {"cell": {"a": 8.862, "b": 5.118, "c": 13.322, "beta": 102.91}, "sites": [["Ti", "8f", 0.0497, 0.0818, 0.9053], ["V", "8f", 0.1109, 0.4126, 0.0828], ["V", "8f", 0.2243, 0.4186, 0.4172], ["Ga", "4e", 0, 0.55, 0.25], ["Ga", "8f", 0.1839, 0.0998, 0.2511], ["C", "4c", 0.25, 0.25, 0], ["C", "8f", 0.0846, 0.2535, 0.5]], "relaxed_in": "r²SCAN", "starting_structure": "a calculated one from the Open Quantum Materials Database"}, "ground_state": {"method": "r²SCAN", "program": "our DFT code", "energy_above_hull_meV_per_atom": 0, "magnetic_order": "none"}, "notes_on_the_results": {"notes": ["Part of Ga 4p lies far down, among the s bands, which pull its lower mark down to −8.0 eV, so that isn't given as a value.", "Within 1.5 eV of the Fermi level the density of states, per eV and atom and averaged over about 0.1 eV, is highest (0.93) at +0.90 eV. Within 1.5 eV of the Fermi level it is lowest (0.37) at −0.75 eV."]}, "run_times": {"this_property": ["Our DFT code, r²SCAN single point with density of states (24 atoms, 8×8×8 k-mesh, 15×15×15 k-mesh for the density of states): 4.6 min on 16 vCPUs (AMD EPYC)."]}}